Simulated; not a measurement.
{"property": "binding energies and charge levels of a defect pair", "host": "bixbyite In₂O₃", "formula": "In2O3", "space_group": "Ia-3", "defect": "Sn on a site of In next to a vacancy of In", "symbol": "Sn_In–v_In", "method": "The defects' values and the gaps are calculated by DFT, and not measured. The main ones are the hybrid HSE06's, with PBE0's and r²SCAN's beside them where those were obtained. The program is the DFT code (and for some runs version 0.2.0), a plane-wave PAW code, at 420 eV, with one mean-value k-point in each supercell. In every functional the cell is held at r²SCAN's lattice, and the host's sites and the distances between them are r²SCAN's. At each charge r²SCAN relaxed many starts in the small cell (sites, bonds made or broken, spins and random moves), and the best of those in the main cell. HSE06 then relaxed the best few at the charges that might be stable, with further starts where a carrier might settle on one atom. PBE0, whose gap is wider, relaxed HSE06's lowest states again. Charged cells have Kumagai and Oba's correction (Phys. Rev. B 89, 195205), by our own code, with the static permittivity. Band edges are the perfect crystal's in the same functional, a hybrid's from a coarse mesh plus r²SCAN's change to a fine one, and they aren't shifted to the measured gap. As a check of the size, r²SCAN's lowest structures were relaxed again in the large cell. There is no spin–orbit coupling, dispersion term or vibrational energy. Each run's spin is collinear and fixed. Open shells with no net spin were tried only on dangling bonds in a covalent crystal, or where some moments had turned over by themselves. Holes on separate anions were mostly tried only with parallel spins, so their net spin is undecided.", "known_error": "Against 60 measured levels of pairs, most of them in Si and none a deep one in an oxide, this method's HSE06 missed by 0.09 eV on average and by at most 0.42, so close levels or spins may be in the wrong order, and 14 of the 60 came out metastable or at or beyond a band's edge. Against 18 measured binding energies HSE06 missed by 0.21 eV on average and by at most 0.74, nearly always binding too strongly. Other functionals' values weren't checked against measurements. Levels in wide-gap oxides and nitrides are probably less sure, since they move with the share of exact exchange. The large cell moved about 95% of r²SCAN's levels and bindings by 0.09 eV or less, though it tends to move a layered host's further. Searching 61 defects again, with three times the random moves, found a lower state in HSE06 for 5 of them, by 0.2 to 0.5 eV, and at 7 of 183 stable charges.", "definitions": "The two parts are nearest neighbours of their kinds of site, and an interstitial lies beside its partner or on an atom beside it. A binding energy is the separate parts' energy less the pair's, so it's positive where they attract. At a fixed charge the parts share it in the cheapest way that their counted states allow, which may leave a hole (h⁺) or an electron (e⁻) to the crystal. At a given Fermi level each has its own stable charge, and electrons come and go at that level. A neutral defect is the lowest of its neutral state and its charged ones with their carriers given to the crystal, at the band's edge or self-trapped. Each charge has the lowest sites, shape and spin that were found for it, so a level may join states on unlike sites. Levels are thermodynamic. Stable charges, structures and unlabelled values are HSE06's. A level at or just beyond an edge is of a localised state, and may lie inside the real gap, above all where HSE06's is too narrow. Another functional's values are for the same charges, from its own valence band, and may lie outside its own gap. They're left out where no such state was obtained in it, or its lowest isn't counted. A state isn't counted if a carrier has over 30% of its weight spread on the far half of the atoms, so shallow, hydrogen-like levels are missing, and such a donor or acceptor shows as charged across the gap. Nor is one in which the host breaks down at an extreme charge, by joining its anions with more holes than the parts bring or by further atoms leaving their sites, though most that have a milder charge's shape do count, as do most pairs with v_O at +2. Such states weren't searched in full. A state's energy is its cell's less the perfect cell's, with its electrons exchanged at the valence band's top and no reservoir for its atoms. Its nearest atoms are in Å from its middle. An atom's moment is the spin in its share of the cell, which can be a neighbour's dangling bond's. A small v is a vacancy.", "notes_with_values_in_HSE06_unless_they_name_another_method": ["Some of these results are doubtful; see the notes after them."], "band_gap_eV": {"HSE06": 2.6, "PBE0": 3.3, "r2SCAN": 1.66}, "binding_energies": {"at_fixed_charge": [{"reaction": "Sn_In(+1) + v_In(+1) → Sn_In–v_In(+2)", "doubt": "Undecided, since in HSE06 it would move by -0.3 eV with the rearranged states that aren't counted.", "binding_eV": {"HSE06": 0.18, "PBE0": 0.19, "r2SCAN": 0.09, "r2SCAN_in_the_large_cell": 0.13}}, {"reaction": "Sn_In(+1) + v_In(0) → Sn_In–v_In(+1)", "binding_eV": {"HSE06": 0.43, "PBE0": 0.43, "r2SCAN": 0.44, "r2SCAN_in_the_large_cell": 0.45}}, {"reaction": "Sn_In(+1) + v_In(-3) → Sn_In–v_In(-2)", "binding_eV": {"HSE06": 1.21, "PBE0": 1.21, "r2SCAN": 1.23, "r2SCAN_in_the_large_cell": 1.21}}], "by_fermi_level_in_HSE06": [{"fermi_level": "the host's own trapped hole's", "reaction": "Sn_In(+1) + v_In(+2) + e⁻ → Sn_In–v_In(+2)", "binding_eV": {"HSE06": -0.27}}, {"fermi_level": "mid-gap", "reaction": "Sn_In(+1) + v_In(0) → Sn_In–v_In(+1)", "binding_eV": {"HSE06": 0.43}}, {"fermi_level": "the conduction band's bottom", "reaction": "Sn_In(+1) + v_In(-3) → Sn_In–v_In(-2)", "binding_eV": {"HSE06": 1.21}}], "between_neutral_defects_in_HSE06": {"binding_eV": {"HSE06": 1.14}, "with_their_carriers_in_the_crystal": ["Sn_In(+1)"]}}, "stable_charges_in_HSE06": [2, 1, -2], "charge_transition_levels": [{"transition": "(+2/+1)", "above_valence_band_eV": {"HSE06": 0.58, "PBE0": 0.97, "r2SCAN": -0.06, "r2SCAN_in_the_large_cell": 0.01}, "below_conduction_band_in_HSE06_eV": 2.02}, {"transition": "(+1/-2)", "above_valence_band_eV": {"HSE06": 1.83, "PBE0": 2.21, "r2SCAN": 1.04, "r2SCAN_in_the_large_cell": 1.05}, "below_conduction_band_in_HSE06_eV": 0.78}], "levels_of_metastable_charges_between": [{"transition": "(+1/0)", "above_valence_band_eV": {"HSE06": 1.9, "r2SCAN": 1.08}, "below_conduction_band_in_HSE06_eV": 0.71}, {"transition": "(0/-1)", "above_valence_band_eV": {"HSE06": 2.02, "r2SCAN": 1.05}, "below_conduction_band_in_HSE06_eV": 0.58}, {"transition": "(-1/-2)", "above_valence_band_eV": {"HSE06": 1.56, "r2SCAN": 1.0}, "below_conduction_band_in_HSE06_eV": 1.04}], "parts_alone": {"Sn_In": {"stable_charges_in_HSE06": [1], "charge_transition_levels": []}, "v_In": {"stable_charges_in_HSE06": [2, 1, 0, -3], "charge_transition_levels": [{"transition": "(+2/+1)", "above_valence_band_eV": {"HSE06": 0.56, "PBE0": 0.95, "r2SCAN": -0.13, "r2SCAN_in_the_large_cell": -0.11}, "below_conduction_band_in_HSE06_eV": 2.04}, {"transition": "(+1/0)", "above_valence_band_eV": {"HSE06": 0.83, "PBE0": 1.21, "r2SCAN": 0.29, "r2SCAN_in_the_large_cell": 0.33}, "below_conduction_band_in_HSE06_eV": 1.78}, {"transition": "(0/-3)", "above_valence_band_eV": {"HSE06": 2.08, "PBE0": 2.47, "r2SCAN": 1.3, "r2SCAN_in_the_large_cell": 1.3}, "below_conduction_band_in_HSE06_eV": 0.52}], "levels_of_metastable_charges_between": [{"transition": "(0/-1)", "above_valence_band_eV": {"HSE06": 2.13, "PBE0": 2.52, "r2SCAN": 1.32, "r2SCAN_in_the_large_cell": 1.31}, "below_conduction_band_in_HSE06_eV": 0.47}, {"transition": "(-1/-2)", "above_valence_band_eV": {"HSE06": 2.35, "PBE0": 2.73, "r2SCAN": 1.36, "r2SCAN_in_the_large_cell": 1.39}, "below_conduction_band_in_HSE06_eV": 0.25}, {"transition": "(-2/-3)", "above_valence_band_eV": {"HSE06": 1.77, "PBE0": 2.16, "r2SCAN": 1.23, "r2SCAN_in_the_large_cell": 1.21}, "below_conduction_band_in_HSE06_eV": 0.83}]}}, "states": [{"method": "HSE06", "charge": 2, "stable_for_fermi_levels_eV": [0.0, 0.58], "net_spin_μB": 2, "structure": "One Sn lies on a 6-fold site of In, with 6 O at 1.99 to 2.15 Å. A 6-fold site of In is empty, 3.32 Å from the Sn. Of the host's other atoms, these have drawn together: O–O from 2.96 to 1.30 Å. Of the host's other atoms, these have drawn apart: In–O from 2.23 to 3.17 Å and O–In from 2.23 to 3.12 Å. Its largest moments, in μB, are 0.91 on O, 0.49 on O and 0.47 on O.", "energy_eV": {"HSE06": 5179.314}, "of_which_Kumagai_Oba_correction_eV": 0.146, "nearest_atoms": ["Sn -1.09 0.00 1.26", "O 2.85 0.42 -1.74", "O 2.85 -0.46 -0.78", "O 0.12 1.43 0.57", "O -0.20 -1.46 0.07", "O -2.44 0.86 -0.08", "O -2.47 -1.30 2.18", "O 0.18 -0.91 2.69", "O -2.04 1.36 2.62", "O -0.11 1.47 -2.54", "O 0.19 -1.42 -3.04"], "next_state_found": {"method": "HSE06", "higher_by_eV": {"HSE06": 2.13}, "net_spin_μB": 4, "structure": "One Sn lies on a 6-fold site of In, with 6 O at 2.00 to 2.19 Å. A 6-fold site of In is empty, 3.43 Å from the Sn. Its largest moments, in μB, are 0.89 on O, 0.89 on O, 0.89 on O and 0.84 on O."}}, {"method": "HSE06", "charge": 1, "stable_for_fermi_levels_eV": [0.58, 1.83], "net_spin_μB": 1, "structure": "One Sn lies on a 6-fold site of In, with 6 O at 1.99 to 2.15 Å. A 6-fold site of In is empty, 3.32 Å from the Sn. Of the host's other atoms, these have drawn together: O–O from 2.96 to 1.30 Å. Of the host's other atoms, these have drawn apart: In–O from 2.23 to 3.17 Å and O–In from 2.23 to 3.12 Å. Its largest moments, in μB, are 0.49 on O and 0.47 on O.", "energy_eV": {"HSE06": 5179.893}, "of_which_Kumagai_Oba_correction_eV": -0.064, "nearest_atoms": ["Sn -1.09 0.00 1.26", "O 2.86 0.44 -1.72", "O 2.86 -0.44 -0.77", "O 0.12 1.43 0.58", "O -0.22 -1.46 0.10", "O -2.45 0.87 -0.08", "O -2.48 -1.30 2.19", "O 0.18 -0.90 2.71", "O -2.04 1.36 2.62", "O -0.12 1.54 -2.55", "O 0.17 -1.47 -2.99"], "next_state_found": {"method": "HSE06", "higher_by_eV": {"HSE06": 0.27}, "net_spin_μB": 1, "structure": "One Sn lies on a 6-fold site of In, with 6 O at 1.98 to 2.13 Å. A 6-fold site of In is empty, 3.90 Å from the Sn. Of the host's other atoms, these have drawn together: O–O from 2.96 to 1.30 Å. Of the host's other atoms, these have drawn apart: In–O from 2.23 to 3.16 Å and O–In from 2.23 to 3.16 Å. Its largest moments, in μB, are 0.48 on O and 0.48 on O."}}, {"method": "HSE06", "charge": 0, "stable_for_fermi_levels_eV": null, "net_spin_μB": 0, "structure": "One Sn lies on a 6-fold site of In, with 6 O at 1.99 to 2.14 Å. A 6-fold site of In is empty, 3.34 Å from the Sn. Of the host's other atoms, these have drawn together: O–O from 2.96 to 1.46 Å. Of the host's other atoms, these have drawn apart: In–O from 2.23 to 3.11 Å and O–In from 2.23 to 3.04 Å.", "energy_eV": {"HSE06": 5181.788}, "of_which_Kumagai_Oba_correction_eV": 0}, {"method": "HSE06", "charge": -1, "stable_for_fermi_levels_eV": null, "net_spin_μB": 1, "structure": "One Sn lies on a 6-fold site of In, with 6 O at 2.00 to 2.15 Å. A 6-fold site of In is empty, 3.32 Å from the Sn. Its largest moments, in μB, are 0.86 on O.", "energy_eV": {"HSE06": 5183.808}, "of_which_Kumagai_Oba_correction_eV": 0.324}, {"method": "HSE06", "charge": -2, "stable_for_fermi_levels_eV": [1.83, 2.6], "net_spin_μB": 0, "structure": "One Sn lies on a 6-fold site of In, with 6 O at 2.00 to 2.19 Å. A 6-fold site of In is empty, 3.33 Å from the Sn.", "energy_eV": {"HSE06": 5185.368}, "of_which_Kumagai_Oba_correction_eV": 0.895, "nearest_atoms": ["Sn 1.09 -0.01 -1.26", "O 0.60 1.44 0.03", "O 0.09 -1.48 -0.25", "O 2.67 -0.88 -0.22", "O 2.59 0.91 -2.38", "O 0.42 -1.27 -2.87", "O -0.11 1.35 -2.49", "O -2.55 1.17 -0.33", "O 0.38 -1.15 2.86", "O -2.69 -1.47 2.44", "O -2.26 1.62 2.75"], "next_state_found": {"method": "HSE06", "higher_by_eV": {"HSE06": 0.04}, "net_spin_μB": 0, "structure": "One Sn lies on a 6-fold site of In, with 6 O at 2.00 to 2.15 Å. A 6-fold site of In is empty, 3.33 Å from the Sn."}}], "search": {"charges_tried": [-4, -3, -2, -1, 0, 1, 2, 3, 4], "r2SCAN_relaxations_in_the_small_cell": 609, "r2SCAN_relaxations_in_the_main_cell": 58, "HSE06_relaxations": 41}, "host_crystal": {"lattice": "relaxed in r²SCAN", "primitive_cell_Å": ["5.0785 5.0785 5.0785", "5.0785 -5.0785 -5.0785", "-5.0785 5.0785 -5.0785"], "atoms_Å": ["In 0.0000 0.0000 0.0000", "In 0.0000 5.0785 0.0000", "In 0.0000 0.0000 -5.0785", "In 5.0785 0.0000 0.0000", "In -2.1945 5.0785 -2.5393", "In 7.2731 0.0000 -2.5393", "In 2.1945 0.0000 -2.5393", "In 2.8840 5.0785 -2.5393", "In 2.5393 2.8840 0.0000", "In 2.5393 2.1945 -5.0785", "In 7.6178 2.1945 0.0000", "In -2.5393 2.8840 -5.0785", "In 0.0000 2.5393 -7.2731", "In 5.0785 2.5393 2.1945", "In 5.0785 2.5393 -2.8840", "In 0.0000 2.5393 -2.1945", "O 0.9685 1.4232 -3.7361", "O 4.1100 3.6553 -1.3424", "O -0.9685 3.6553 -3.7361", "O 6.0471 1.4232 -1.3424", "O 0.9685 8.7339 -1.3424", "O 4.1100 -3.6553 -3.7361", "O -0.9685 6.5017 -1.3424", "O 6.0471 -1.4232 -3.7361", "O 1.3424 6.0471 -3.6553", "O 3.7361 -0.9685 -1.4232", "O 1.3424 4.1100 -1.4232", "O 3.7361 0.9685 -3.6553", "O 3.7361 6.0471 3.6553", "O 1.3424 -0.9685 -8.7339", "O 3.7361 4.1100 1.4232", "O 1.3424 0.9685 -6.5017", "O 1.4232 6.4210 0.9685", "O 3.6553 -1.3424 -6.0471", "O 3.6553 6.4210 -0.9685", "O 1.4232 -1.3424 -4.1100", "O 3.6553 3.7361 -4.1100", "O 1.4232 1.3424 -0.9685", "O 1.4232 3.7361 -6.0471", "O 3.6553 1.3424 0.9685"], "static_permittivity_in_r2SCAN_xx_yy_zz": [10.5, 10.5, 10.5], "supercells": {"small": {"atoms": 80, "nearest_image_Å": 10.2}, "main": {"atoms": 160, "nearest_image_Å": 14.4, "matrix": [[-1, 1, 0], [-1, -1, -2], [-1, -2, -1]], "k_point": [-0.02, 0.52, -0.25]}, "large": {"atoms": 320, "nearest_image_Å": 17.6}}}, "notes_on_the_results": {"notes_with_values_in_HSE06_unless_they_name_another_method": ["Sn_In–v_In(+2) has more bonds between the host's anions than at -2, so its further holes may be held by the rearranged host as much as by the defect.", "Sn_In–v_In(+1) has more bonds between the host's anions than at -2, so its further holes may be held by the rearranged host as much as by the defect.", "Sn_In–v_In(+3) has a state in which atoms of the host have joined or left their sites to take the further holes, which isn't counted. It would lie under the less positive charges for a Fermi level below 0.47 eV.", "Sn_In–v_In(+4) has a state in which atoms of the host have joined or left their sites to take the further holes, which isn't counted. It would lie under the less positive charges for a Fermi level below 0.14 eV.", "v_In(+2) is metastable: in r²SCAN the same atoms are 0.21 eV lower as another defect, which isn't counted and wasn't itself searched. There: One O lies 0.93 Å from a 6-fold site of In, with 2 O at 1.32 to 1.39 Å. A 4-fold site of O is empty, 2.07 Å from the O. Of the host's other atoms, these have drawn apart: In–O from 2.21 to 2.97 Å. Its largest moments, in μB, are 0.36 on O, 0.30 on O and 0.17 on O.", "v_In(+2) has another spin within 0.1 eV, so its spin is undecided.", "v_In(+2) has more bonds between the host's anions than at -3, so its further holes may be held by the rearranged host as much as by the defect.", "v_In(+1) has more bonds between the host's anions than at -3, so its further holes may be held by the rearranged host as much as by the defect.", "v_In(+1) has a state in which atoms of the host have joined or left their sites to take the further holes, which isn't counted. It would lie under the less positive charges for a Fermi level below 1.14 eV. The state that is given lies 0.32 eV above it.", "v_In(+2) has a state in which atoms of the host have joined or left their sites to take the further holes, which isn't counted. It would lie under the less positive charges for a Fermi level below 0.83 eV. The state that is given lies 0.27 eV above it.", "In HSE06 the host traps a hole by itself, 0.11 eV from the band's edge, so a further one that a defect holds no more than 0.05 eV deeper isn't counted."]}, "run_times": ["search of many r²SCAN relaxations, four at a time, in the small cell, 14 runs (79 to 80 atoms): 448 to 5,242 s each on 16 vCPUs (AMD EPYC).", "r²SCAN relaxation, in the main cell, 59 runs: 64 to 711 s each on 8 vCPUs (AMD EPYC, Intel Xeon).", "HSE06 band edges, in the primitive cell (40 atoms): 15 s on 32 vCPUs (AMD EPYC).", "r²SCAN band edges, in the primitive cell, 2 runs (40 atoms): 7 to 12 s each on 32 vCPUs (AMD EPYC).", "HSE06 relaxation, in the main cell, 42 runs: 6 to 31 s each on one H100.", "r²SCAN relaxation, in the large cell: 54 s on 32 vCPUs (AMD EPYC).", "r²SCAN relaxation, in the large cell, 3 runs: 7 to 13 s each on one H100.", "PBE0 relaxation, in the main cell, 4 runs: 7 to 12 s each on one H100.", "PBE0 band edges, in the primitive cell (40 atoms): 12 s on 32 vCPUs (AMD EPYC)."]}